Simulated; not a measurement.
{"formula": "LiTiIrSi", "space_group": "F-43m", "property": "band gap", "method": {"name": "HSE06, without phonons or spin–orbit coupling, but for the values that name the coupling", "program": "dft", "known_error": "In our tests on nine compounds of Pd, Pt or Ir without moments, none an oxide, fluoride or chloride, HSE06 missed the measured gap by 0.3 eV on average, either way."}, "notes": ["In our tests on eight semiconductors of Ru or Ir, HSE06's gaps were 0.3 eV wider than measured on average, and r²SCAN's were the nearer in six.", "HSE06's band edges were sought on its k-mesh, at points where the ground state's bands lie at or near their edges, and where its own levels pointed to a narrower gap. So a place that symmetry doesn't fix is usually taken from those bands, and is only rough.", "The change that spin–orbit coupling makes to the gap is from HSE06 made self-consistent with it.", "Coordinates of k are in the reciprocal axes of the conventional cell."], "values": {"band_gap_eV": 1.82, "gap_type": "indirect", "valence_top_at": "L", "conduction_bottom_at": "X", "least_direct_gap_eV": 2.42, "least_direct_gap_at": "near k = (0.57, 0.57, 0)", "band_gap_with_spin_orbit_eV": 1.78, "least_direct_gap_with_spin_orbit_eV": 2.3}, "structure": {"cell": {"a": 5.955}, "sites": [["Li", "4a", 0, 0, 0], ["Ti", "4c", 0.25, 0.25, 0.25], ["Ir", "4b", 0.5, 0.5, 0.5], ["Si", "4d", 0.75, 0.75, 0.75]], "relaxed_in": "r²SCAN", "starting_structure": "a calculated one from the Open Quantum Materials Database"}, "ground_state": {"method": "r²SCAN", "program": "dft", "energy_above_hull_meV_per_atom": 0, "band_gap_eV": 1.22, "band_gap_with_spin_orbit_eV": 1.18, "magnetic_order": "none"}, "run_times": {"this_property": ["HSE06 single point with band energies, 2 runs (4 atoms): 5 s (4×4×4 k-mesh, bands at 1 k-point) and 19 s (7×7×7 k-mesh, bands at 5 k-points) on 16 vCPUs (Intel Xeon).", "HSE06+SOC single point with band energies (4 atoms, 4×4×4 k-mesh, bands at 1 k-point): 21 s on 16 vCPUs (Intel Xeon).", "Together these used 12 vCPU-minutes."]}}